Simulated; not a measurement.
{"formula": "PdTe", "space_group": "P6_3/mmc", "property": "electron–phonon coupling and superconductivity", "method": {"name": "Harmonic phonons and their coupling to the electrons by linear response in r²SCAN, without spin–orbit coupling, and then the isotropic Eliashberg equations, with an assumed μ* of 0.13, the conventional value (arXiv:cond-mat/9604124), which we take at the phonons' root mean square energy", "program": "dft", "known_error": "In our tests on 39 superconductors it gave 0.3 to 5.5 times the measured transition temperature, and typically 1.3 times, on 20 its λ was typically 1.5 times the value inferred from experiment, and a few metals that hardly superconduct, or don't, got transitions of up to 12 K."}, "notes": ["The mesh of phonons stands for a supercell 11 Å wide. The electrons' smearing of 0.4 eV, with which the phonons were calculated, can hide a weak charge-density wave. For the sums over the Fermi surface, the phonons and their coupling were interpolated onto a much denser mesh.", "Our own script gets the gap at 0 K, which is Δ and not 2Δ, from the isotropic transition by Mitrović's fit, the coherence length from that gap, and the penetration depth from λ and the plasma energy, as means over directions for a crystal without defects."], "caution": "Some of these results are doubtful; see the notes after them.", "structure": {"cell": {"a": 4.183, "c": 5.739}, "sites": [["Pd", "2a", 0, 0, 0], ["Te", "2c", "1/3", "2/3", 0.25]], "relaxed_in": "r²SCAN", "starting_structure": "a measured one from the Crystallography Open Database"}, "values": {"electron_phonon_coupling_lambda": 0.8, "lambda_by_the_element_that_moves": {"Pd": 0.4, "Te": 0.41}, "three_lowest_branches_share_of_lambda_percent": 47, "most_strongly_coupled_share_of_the_zone_that_gives_half_of_lambda_percent": 43, "superconducting_temperature_K": 4.0, "superconducting_temperature_at_other_mu_star_K": {"0.10": 5.1, "0.16": 3.0}, "superconducting_temperature_anisotropic_K": 4.2, "superconducting_temperature_by_mcmillans_formula_K": 4.2, "superconducting_temperature_by_allen_and_dynes_formula_K": 4.4, "superconducting_gap_meV": 0.63, "gap_spread_percent": 37, "london_penetration_depth_nm": 46, "coherence_length_nm": 110, "sommerfeld_coefficient_with_phonon_enhancement_mJ_per_K2_per_mol_of_formula_units": 6.2, "states_of_both_spins_at_fermi_level_per_eV_per_atom": 0.73, "plasma_energy_eV": 5.7, "root_mean_square_fermi_speed_1e6_m_per_s": 0.61, "coupling_weighted_logarithmic_mean_phonon_energy_meV": 9.4, "coupling_weighted_root_mean_square_phonon_energy_meV": 11, "lambda_times_mean_square_phonon_energy_meV2": 97, "phonon_energy_below_which_half_of_lambda_lies_meV": 9.8, "highest_phonon_energy_meV": 22}, "measured": ["The measured electron–phonon coupling is about 0.7, by McMillan's formula, from the critical temperature, on a polycrystal (Yadav et al., arXiv:2408.00216, 2024).", "The measured superconducting critical temperature is about 4.25 K, by specific heat, on a single crystal (Chapai et al., Scientific Reports, 2023).", "The measured Sommerfeld coefficient is 6.3 mJ/K² per mole of formula units, below 10 K, from the heat capacity, on a polycrystal (Yadav et al., arXiv:2408.00216, 2024).", "The coupling isn't measured directly. It is fitted to a tunnelling spectrum, or worked out from the critical temperature with an assumed Coulomb repulsion.", "A measured coefficient includes the enhancement of the electrons' mass by phonons and by spin fluctuations.", "Measured: Sommerfeld coefficient 3.15 mJ/(K² mol of atoms) (below 10 K, from the heat capacity, on a polycrystal).", "Measured: electron–phonon coupling constant 0.7 (polycrystal, by McMillan's formula, McMillan formula from Tc and a Debye temperature of 200 K).", "Measured: superconducting temperature 3.85 K (NiAs type, depends on preparation and exact stoichiometry).", "Measured: superconducting temperature 3.85 K (B8_1)."], "ground_state": {"method": "r²SCAN", "program": "dft", "energy_above_hull_meV_per_atom": 23, "magnetic_order": "none"}, "notes_on_the_results": {"notes": ["The density of states is averaged over much less than 0.1 eV, and a mean over that range differs from it.", "The anisotropic transition temperature is from equations that let the gap vary over the Fermi surface, and follow the density of states away from the Fermi level. At a quarter of that temperature, the middle 90% of the states at the Fermi level have gaps of 0.53 to 0.77 meV, a spread of 37% of their mean.", "With an eighth of the points on the mesh for the Fermi surface, λ comes out 6% lower, and the transition 0.6 K lower. That is usually mostly the coarser mesh's own error, and no error bar. The density of states on the mesh for the Fermi surface is 9% below the converged one, so λ is probably about as much too low. The figure that is given for the states at the Fermi level is the converged one, and not the mesh's. There were 2 runs, in which the phonons' mesh, the k-points and the Fermi surface's mesh stood for supercells of the following widths. At 11, 34 and 92 Å, the Fermi surface wasn't well resolved, and λ was 0.77. The run at 11, 34 and 138 Å gave this result. The phonons' own mesh wasn't refined. At q = (0.5, 0, 0) and q = (0.5, 0, 0.5) in the reciprocal axes of the cell that is given, where a distortion would double the primitive cell, the phonons are merely interpolated, so an instability there could be missed.", "The Fermi level lies on a narrow peak, where the density of states is 44% above its mean over about 0.2 eV either way. The smeared phonons don't feel that peak, and scattering would wash it out, so λ may be too high. Spin fluctuations are left out, and if they are strong here they would lower the transition, or remove it.", "The remaining notes are on the crystal's structure and ground state.", "Learned potentials relaxed some other structures of this formula and put them higher, and DFT didn't calculate them, so one may still be lower."]}, "run_times": {"this_property": ["r²SCAN single point (4 atoms, 144 k-points): 5 s on 4 vCPUs (AMD EPYC).", "r²SCAN relaxation (4 atoms, 567 k-points, 5 steps): 6 s on 4 vCPUs (AMD EPYC).", "r²SCAN relaxation (4 atoms, 3,072 k-points, 3 steps): 8 s on 16 vCPUs (AMD EPYC).", "r²SCAN DFPT electron–phonon coupling with its ground state, Boltzmann resistivity and Eliashberg equations (4 atoms, 486 k-points, 18-point q-mesh, 9,216-point fine k- and q-mesh): 17 min on 16 vCPUs (AMD EPYC).", "r²SCAN DFPT electron–phonon coupling with its ground state, Boltzmann resistivity and Eliashberg equations (4 atoms, 486 k-points, 18-point q-mesh, 31,104-point fine k- and q-mesh): 18 min on 60 vCPUs (Intel Xeon).", "Together these used 23 vCPU-hours."]}}